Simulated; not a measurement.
{"formula": "Tb4Sb3", "space_group": "I-43d", "property": "dilute substitutional solute", "of": {"solute": "W"}, "method": {"name": "r²SCAN+rVV10 supercell, relaxed in a fixed cell and corrected for its strain", "program": "our DFT code", "known_error": "In pure non-magnetic metals, plain r²SCAN missed 22 measured heats of solution by 0.13 eV on average and up to 0.5, 32 changes of volume by 0.6 Å³ and up to 3.8, with transition metals' the worst, and 18 bindings with a vacancy by 0.07 eV and up to 0.2, and all three heats at saturation were 0.3 to 0.7 eV too high; no compound was checked."}, "notes": ["One atom of W took the place of one of Sb or Tb in a supercell of 56 atoms that repeats every 13.0 Å, and the atoms were relaxed in the fixed cell. Each of two unlike sites was calculated.", "No site between the atoms was calculated. Each cell was relaxed again after the W had been pushed 0.3 Å off its place, so that no symmetry could hold it. That gained no more than 0.02 eV. A lower form may still have been missed. Zero-point motion and the entropy of vibrations are left out. The 4f electrons of Tb are held in the core, so their moments are left out, and their number can't change.", "The values leave out spin–orbit coupling.", "The remaining notes are on the crystal's structure and ground state.", "Tb is calculated as trivalent, with its 4f electrons held in the core, so their moment and levels are left out. Its PAW file is pslibrary's, regenerated with an added f projector that was set by agreement with VASP.", "The ground state's values with spin–orbit coupling are our DFT code's without it, plus the changes that VASP finds in r²SCAN, since our DFT code can't add it with our PAW files that hold 4f electrons in the core."], "structure": {"cell": {"a": 9.162}, "sites": [["Tb", "16c", 0.0718, 0.0718, 0.0718], ["Sb", "12a", 0.375, 0, 0.25]], "relaxed_in": "r²SCAN+rVV10", "starting_structure": "a measured one from the Crystallography Open Database"}, "values": {"replaces": "Sb", "heat_of_solution_from_its_element_eV": 2.04, "chemical_potential_of_the_replaced_atom_for_that_heat_from_its_element_eV": -2.51, "heat_of_solution_at_saturation_eV": 2.04, "change_of_volume_Å3_per_solute_atom": -0.3}, "ground_state": {"method": "r²SCAN+rVV10", "program": "our DFT code", "energy_above_hull_meV_per_atom": 31, "magnetic_order_without_4f_moments": "none"}, "notes_on_the_results": {"notes": ["Its heat of solution on Sb is 2.04 eV, counted from bcc W (space group Im-3m). By these energies the host lies above a mixture of other phases, and so can't grow in equilibrium. The conditions that those would set stand in for its growth, with a chemical potential, counted from the element at 0 K, of −2.51 eV for Sb. The heat would be 4.04 eV on Tb. None of the compounds of W that were calculated would form first in that growth, so the heat at saturation is the same. The higher the heat at saturation, the less dissolves. The host lies 31 meV per atom above its competing phases of other formulas, and is taken as level with them for the chemical potentials, which is a convention: setting them by the host and some of those phases could move a heat by many times that much.", "With the W on Sb, relaxing moves the nearest atoms: 8 Tb by 0.18 Å inwards on average. The W stays on the site, and as nearest neighbours has 8 Tb at 2.83 to 3.15 Å. By the cell's stress and the host's bulk modulus, each atom of W would shrink the crystal by 0.3 Å³, or 1% of a mean atom's volume. The W has next to no moment.", "On Tb the W would change the volume by −16.2 Å³, and has 6 Sb at 3.00 to 3.08 Å and 3 Tb at 3.26 Å."]}, "run_times": {"this_property": ["Choice of a supercell: 3 s on 16 vCPUs (AMD EPYC).", "Our DFT code, r²SCAN+rVV10 single point, 8 runs: from 13 s (14 atoms, 500 k-points) to 24 min (56 atoms, 5×5×5 k-mesh, spin-polarised) on 16 vCPUs, summing to 73 min.", "Our DFT code, r²SCAN+rVV10 relaxation in a fixed cell, 8 runs (56 atoms, 16 k-points): from 30 s (5 steps) to 5.5 min (spin-polarised, 7 steps) on 16 vCPUs, summing to 21 min.", "Together these used 25 vCPU-hours.", "Its runs, timed or not, include those on the perfect crystal, but not any shared ones behind its elements' energies and its competing phases."]}}